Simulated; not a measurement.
{"formula": "RbTlCaBr6", "space_group": "P-31c", "property": "Bader charges", "method": {"name": "r²SCAN+rVV10, with Bader's analysis of the density", "program": "our DFT code", "known_error": "In our tests on over 100 crystals, our DFT code's and VASP's mean charges of an element differed by 0.01 e in the median, and by about 0.3 e at most, in perchlorates, where our DFT code's match a calculation with all the electrons."}, "notes": ["A Bader charge is not an oxidation state: in a salt it's usually smaller, and in an alloy it also counts how the atoms share the space.", "Our own script averages the atoms' charges, and gives any maximum of the density on a bond between two like atoms of a non-metal or metalloid to those atoms.", "The values leave out spin–orbit coupling.", "The remaining notes are on the crystal's structure and ground state.", "The gap of a halide in r²SCAN+rVV10 is typically 25 to 35% too narrow, by our tests.", "With spin–orbit coupling a gap in r²SCAN+rVV10 is usually too narrow, so it needn't be nearer the real one than the gap without."], "values": {"mean_charges_e": {"Rb": 0.86, "Tl": 1.18, "Ca": 1.56, "Br": -0.6}, "mean_basin_volumes_Å3": {"Rb": 29.7, "Tl": 19.6, "Ca": 13.8, "Br": 43.0}}, "structure": {"cell": {"a": 7.332, "c": 14.294}, "sites": [["Rb", "2b", 0, 0, 0], ["Tl", "2c", "1/3", "2/3", 0.25], ["Ca", "2d", "2/3", "1/3", 0.25], ["Br", "12i", 0.0121, 0.3818, 0.1355]], "relaxed_in": "r²SCAN+rVV10", "starting_structure": "a calculated one from the Alexandria database"}, "ground_state": {"method": "r²SCAN+rVV10", "program": "our DFT code", "energy_above_hull_meV_per_atom": 29, "magnetic_order": "none"}, "notes_on_the_results": {"notes": ["The basins leave out 4% of the cell, where the density is under 0.001 electrons per bohr³."]}, "run_times": {"this_property": ["Our DFT code, r²SCAN+rVV10 single point with Bader charges (18 atoms, 75 k-points): 18 s on 16 vCPUs (Intel Xeon)."]}}